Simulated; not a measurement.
{"formula": "YBi2O4F", "space_group": "P4/mmm", "property": "electric field gradients and quadrupole couplings", "method": {"name": "r²SCAN", "program": "dft", "known_error": "In our tests on 74 crystals, 83 quadrupole couplings of various elements lay typically 10% from the measured ones, and within 25% four times in five, though small ones can be far off."}, "notes": ["The gradients are for atoms at rest. Vzz is the tensor's principal value of largest size. A coupling is the size of eQVzz/h, for the isotope's tabulated quadrupole moment Q (Stone, IAEA, INDC(NDS)-0833, 2021, and for Bi arXiv:2503.19488). The gradients are calculated with harder PAW data than usual, which can change the gradients at elements other than Bi by about a tenth.", "Spin–orbit coupling is left out, which can move the gradients at and beside Bi. In our tests it moved some heavy elements' by next to nothing, and Bi's in Bi₂Se₃ by over half.", "The remaining notes are on the crystal's structure and ground state.", "The gap in r²SCAN is typically 20 to 30% too narrow, by our tests.", "With spin–orbit coupling a gap in r²SCAN is usually too narrow, so it needn't be nearer the real one than the gap without."], "caution": "Some of these results are doubtful; see the notes after them.", "structure": {"cell": {"a": 3.803, "c": 8.534}, "sites": [["Y", "1a", 0, 0, 0], ["Bi", "2h", 0.5, 0.5, 0.2951], ["O", "4i", 0, 0.5, 0.163], ["F", "1b", 0, 0, 0.5]], "relaxed_in": "r²SCAN", "starting_structure": "a calculated one from the Open Quantum Materials Database"}, "values": {"sites": {"Y": {"Vzz_1e21_V_per_m2": -3.59, "asymmetry": 0.0}, "Bi": {"Vzz_1e21_V_per_m2": -32.5, "asymmetry": 0.0, "Vzz_axis": "along c", "isotope": "209Bi", "quadrupole_coupling_size_MHz": 332, "highest_NQR_line_MHz": 55.3}, "O": {"Vzz_1e21_V_per_m2": -6.78, "asymmetry": 0.86, "isotope": "17O", "quadrupole_coupling_size_MHz": 4.2, "highest_NQR_line_MHz": 1.14}, "F": {"Vzz_1e21_V_per_m2": -0.92, "asymmetry": 0.0}}}, "ground_state": {"method": "r²SCAN", "program": "dft", "energy_above_hull_meV_per_atom": 30, "magnetic_order": "none"}, "notes_on_the_results": {"notes": ["By Löwdin's projections, Bi's p orbital along the axis of Vzz holds 0.68 electrons, and the two across it 0.51 each on average. These counts move charge from anions to cations, so they compare only between sites with like neighbours, and to about 0.03 electron. In our tests an imbalance of under 0.2 electron followed the gradient poorly.", "Where the asymmetry is near 1, Vzz's sign and axis say little."]}, "run_times": {"this_property": ["r²SCAN single point with electric field gradients (8 atoms, 294 k-points, 800 eV cutoff): 11 s on 4 vCPUs (AMD EPYC).", "r²SCAN single point (8 atoms, 294 k-points): 8 s on 4 vCPUs (AMD EPYC).", "Together these used 76 vCPU-seconds."]}}